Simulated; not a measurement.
{"formula": "V3Te4", "space_group": "C2/m", "property": "electric field gradients and quadrupole couplings", "method": {"name": "r²SCAN", "program": "dft", "known_error": "In our tests on 74 crystals, none a known magnet or with a U, 83 quadrupole couplings lay typically 10% from the measured ones, but small ones can be far off, and in four salts with nearly degenerate d orbitals Fe's Mössbauer splittings were mostly 1.6 to 3 times too large."}, "notes": ["The gradients are for atoms at rest. Vzz is the tensor's principal value of largest size. A coupling is the size of eQVzz/h, for the isotope's tabulated quadrupole moment Q (Stone, IAEA, INDC(NDS)-0833, 2021). A site's number counts its element's sites in the structure's order.", "Spin–orbit coupling is left out, which can move the gradients at and beside Te. In our tests it moved some heavy elements' by next to nothing, and Bi's in Bi₂Se₃ by over half.", "The gradients are those of the magnetic state, whose order, uneven filling of the orbitals or slight distortion can give a site a gradient or an asymmetry that the structure's symmetry forbids. Where it makes a site's atoms differ, the largest is given. An NQR line leaves out the hyperfine field of that order, which would split it.", "The remaining notes are on the crystal's structure and ground state.", "r²SCAN can give a metal moments that are too large, or that the real one lacks, and can choose the wrong order.", "r²SCAN's large moments on V made several metals' volumes over 5% too large in our tests."], "caution": "Some of these results are doubtful; see the notes after them.", "values": {"sites": {"V1": {"Vzz_1e21_V_per_m2": 1.84, "asymmetry": 0.38, "Vzz_axis": "at 68° to its shortest bond (to Te)", "isotope": "51V", "quadrupole_coupling_size_MHz": 2.31, "highest_NQR_line_MHz": 0.488}, "V2": {"Vzz_1e21_V_per_m2": 1.23, "asymmetry": 0.08, "Vzz_axis": "at 29° to its shortest bond (to Te)", "isotope": "51V", "quadrupole_coupling_size_MHz": 1.55, "highest_NQR_line_MHz": 0.331}, "Te1": {"Vzz_1e21_V_per_m2": 5.99, "asymmetry": 0.78}, "Te2": {"Vzz_1e21_V_per_m2": -6.25, "asymmetry": 0.02}}}, "structure": {"cell": {"a": 14.044, "b": 3.995, "c": 6.932, "beta": 118.02}, "sites": [["V", "2a", 0, 0, 0], ["V", "4i", 0.2567, 0, 0.2873], ["Te", "4i", 0.1134, 0, 0.4518], ["Te", "4i", 0.3647, 0, 0.0253]], "relaxed_in": "r²SCAN", "starting_structure": "a measured one from the Crystallography Open Database"}, "ground_state": {"method": "r²SCAN", "program": "dft", "energy_above_hull_meV_per_atom": 0, "magnetic_order": "ferromagnetic", "kind_of_order_is_decided_in_this_method": false}, "notes_on_the_results": {"notes": ["By Löwdin's projections, V1's d orbitals hold 3.85 electrons, and dxy + dx²−y² − (dxz + dyz)/2 − dz² is +0.16, with z along the axis of Vzz; V2's d orbitals hold 3.83 electrons, and dxy + dx²−y² − (dxz + dyz)/2 − dz² is +0.12, with z along the axis of Vzz. These counts move charge from anions to cations, so they compare only between sites with like neighbours, and to about 0.03 electron. A positive imbalance makes Vzz more positive, but uneven p orbitals, which aren't counted, often outweigh it.", "At Te1 and Te2, a coarser mesh of k-points may change the gradient by up to a quarter, or by 0.04 × 10²¹ V/m² where it is small.", "The remaining notes are on the crystal's structure and ground state.", "Its volume ends 10% larger and its cell's b ends 8% longer than in the measured structure from which it began, which is beyond the usual error.", "Learned potentials relaxed some other structures of this formula and put them higher, and DFT didn't calculate them, so one may still be lower.", "The magnetic order is undecided, since the lowest states are too close to rank with confidence."]}, "run_times": {"this_property": ["r²SCAN single point with electric field gradients, 2 runs (7 atoms, spin-polarised): 63 s (1,152 k-points) and 80 s (2,916 k-points) on 16 vCPUs.", "r²SCAN single point (7 atoms, 640 k-points, spin-polarised): 26 s on 16 vCPUs (AMD EPYC).", "Together these used 45 vCPU-minutes."]}}